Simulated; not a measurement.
{"material": "amorphous La₀.₉Si₀.₁O₁.₅₅ on Si₃Ge", "family": "amorphous insulators on silicon, germanium and other cubic channels", "design": {"channel": "Si3Ge", "host": "La", "guest": "Si", "share": 0.1, "nitrogen": 0}, "what": "one cell of amorphous La₀.₉Si₀.₁O₁.₅₅", "formula": "La34O59Si4", "method": "Quenched from the melt with the learned potential PET-MAD, which also gave the vibrations, and relaxed with its cell in r²SCAN (our DFT code). The gap with vibrations is from one snapshot, so its difference from the gap at rest is noisy. A gap is at Γ. It passes over one filled level for every 20 anions, and up to as many empty ones that are spread over fewer than ten atoms. The optical permittivity is from r²SCAN in VASP.", "check_against_measurements": {"summary": "This method failed its check, against internal photoemission from one group on 12 channels and photoemission from seven groups on silicon. Between channels, a change in the insulator's conduction edge over the channel's valence edge was 0.68 eV off (root mean square), where 0.5 was allowed and predicting no change gives 0.70. A change of insulator was 0.69 eV off for electrons, against 0.64, and 0.87 for holes, against 0.92. Without silica, both were about twice as far off as predicting no change. Against internal photoemission, the conduction edges of insulators other than silica lay 0.5 eV too low on silicon, on average, and 0.5 eV too high on germanium. Barriers for holes were 0.7 eV too high on average, and Al₂O₃'s and HfO₂'s on silicon 0.9 to 2.3 eV too high. Nine of the alloy channels weren't compared, SiGe among them. The channel's gap, which the barrier for electrons subtracts, is unchecked, as are the density, the permittivity and the bonds.", "properties": {}}, "caveats": ["By our own rule, a cell is partly crystallised if its cations' strongest Bragg peak is over half a perfect crystal's. Glassy ones have 0.15 to 0.4 of it, and some lie between.", "The hybrid's gaps of these glasses can miss those of real films by about 2 eV either way. Silica's is 9.9 eV against a measured 8.9 (Afanas'ev and Stesmans, 2000)."], "quench_ps": 14.1, "partly_crystallised": false, "density_g_cm3": 5.908, "optical_permittivity_zz": 4.108, "gap_ev": {"r2scan": 3.905, "hse06": 4.933, "dielectric_dependent_pbe0": 5.613, "dielectric_dependent_pbe0_with_vibrations": 5.348}, "cations": {"La": {"anions_around": 6.529, "median_bond_angstrom": 2.468}, "Si": {"anions_around": 4.0, "median_bond_angstrom": 1.627}}, "largest_force_left_ev_angstrom": 0.017, "structure_from_learned_potential": {"lattice_angstrom": [[11.713, 0.0, 0.0], [0.0, 11.713, 0.0], [0.0, 0.0, 11.713]], "sites_fractional": [["O", 0.9982, 0.5312, 0.8498], ["La", 0.9735, 0.1033, 0.8757], ["La", 0.2304, 0.2116, 0.2911], ["La", 0.9635, 0.7252, 0.8969], ["O", 0.3026, 0.555, 0.3443], ["O", 0.0317, 0.6024, 0.3489], ["O", 0.7181, 0.1117, 0.9043], ["La", 0.7047, 0.1496, 0.7003], ["O", 0.1724, 0.7677, 0.5668], ["La", 0.1897, 0.5485, 0.7477], ["O", 0.0388, 0.5395, 0.6033], ["Si", 0.7318, 0.4545, 0.1904], ["La", 0.6409, 0.7958, 0.715], ["O", 0.6612, 0.5685, 0.2261], ["O", 0.7433, 0.4709, 0.5555], ["O", 0.2077, 0.2801, 0.4966], ["O", 0.9696, 0.922, 0.9591], ["La", 0.5606, 0.4832, 0.7407], ["O", 0.679, 0.6223, 0.8054], ["O", 0.6479, 0.1074, 0.3584], ["O", 0.577, 0.2261, 0.5638], ["La", 0.8807, 0.6762, 0.2137], ["O", 0.8037, 0.7333, 0.0301], ["La", 0.9859, 0.7164, 0.5058], ["O", 0.1638, 0.7312, 0.8313], ["La", 0.3217, 0.7106, 0.9663], ["La", 0.183, 0.6778, 0.2283], ["O", 0.8381, 0.4508, 0.2861], ["O", 0.0938, 0.0766, 0.3454], ["La", 0.5214, 0.019, 0.9021], ["O", 0.8943, 0.0346, 0.7087], ["O", 0.0717, 0.3953, 0.2352], ["O", 0.8667, 0.8043, 0.6925], ["O", 0.9394, 0.2841, 0.0114], ["La", 0.2194, 0.2268, 0.7249], ["La", 0.7231, 0.3079, 0.971], ["Si", 0.9537, 0.3671, 0.2998], ["O", 0.6588, 0.3377, 0.1923], ["O", 0.4024, 0.1691, 0.3989], ["La", 0.4415, 0.4989, 0.2237], ["O", 0.909, 0.2479, 0.241], ["O", 0.2969, 0.5159, 0.5823], ["O", 0.3143, 0.7953, 0.3438], ["La", 0.5117, 0.163, 0.2113], ["La", 0.3743, 0.3735, 0.9555], ["La", 0.2583, 0.0359, 0.0231], ["La", 0.0719, 0.4558, 0.0186], ["O", 0.8845, 0.0877, 0.0959], ["O", 0.9425, 0.9331, 0.5141], ["La", 0.1458, 0.4679, 0.4508], ["O", 0.8493, 0.8789, 0.2086], ["O", 0.5788, 0.9927, 0.1161], ["O", 0.7914, 0.4819, 0.0697], ["O", 0.5643, 0.8645, 0.3819], ["O", 0.5684, 0.4351, 0.9494], ["La", 0.2298, 0.9015, 0.7271], ["La", 0.7616, 0.9336, 0.0339], ["Si", 0.8631, 0.9274, 0.6277], ["O", 0.6181, 0.8363, 0.906], ["O", 0.3514, 0.9083, 0.893], ["O", 0.5522, 0.007, 0.7108], ["O", 0.2656, 0.5346, 0.0696], ["O", 0.1649, 0.0774, 0.849], ["La", 0.7049, 0.2925, 0.4284], ["La", 0.6367, 0.6387, 0.9949], ["La", 0.8944, 0.4134, 0.6761], ["Si", 0.9595, 0.1993, 0.1197], ["O", 0.9695, 0.3474, 0.4338], ["O", 0.4076, 0.1652, 0.9819], ["O", 0.4661, 0.6907, 0.1142], ["O", 0.0309, 0.6499, 0.082], ["O", 0.7311, 0.9464, 0.5832], ["O", 0.8062, 0.7278, 0.4036], ["O", 0.0669, 0.8235, 0.3203], ["O", 0.5365, 0.436, 0.4038], ["O", 0.8244, 0.2246, 0.5646], ["La", 0.0095, 0.1534, 0.5279], ["La", 0.4102, 0.3356, 0.5253], ["La", 0.0348, 0.9481, 0.1785], ["La", 0.7506, 0.9303, 0.3722], ["O", 0.3909, 0.5722, 0.8396], ["O", 0.3379, 0.0511, 0.2101], ["O", 0.0243, 0.2541, 0.7103], ["O", 0.5456, 0.6565, 0.6], ["O", 0.0938, 0.1575, 0.1151], ["O", 0.2232, 0.848, 0.1062], ["La", 0.4484, 0.8628, 0.2177], ["La", 0.3628, 0.6955, 0.5097], ["O", 0.3667, 0.8951, 0.5736], ["La", 0.1976, 0.9304, 0.4377], ["O", 0.1691, 0.0513, 0.6073], ["La", 0.6596, 0.5998, 0.4459], ["La", 0.5039, 0.0295, 0.511], ["O", 0.4026, 0.3257, 0.7336], ["O", 0.3786, 0.3195, 0.1796], ["O", 0.1952, 0.3765, 0.8719], ["O", 0.7314, 0.3411, 0.7824]]}, "structure_after_r2scan": {"lattice_angstrom": [[11.861, 0.118, -0.115], [0.118, 11.55, 0.151], [-0.115, 0.151, 11.862]], "sites_fractional": [["O", 0.999, 0.5368, 0.8491], ["La", 0.978, 0.1032, 0.8686], ["La", 0.234, 0.2136, 0.2933], ["La", 0.9602, 0.73, 0.8987], ["O", 0.2967, 0.5349, 0.3453], ["O", 0.0323, 0.6056, 0.3483], ["O", 0.7069, 0.1156, 0.9068], ["La", 0.7026, 0.1532, 0.7031], ["O", 0.1796, 0.7622, 0.5731], ["La", 0.182, 0.5579, 0.7448], ["O", 0.0337, 0.5403, 0.6007], ["Si", 0.7291, 0.455, 0.1927], ["La", 0.6366, 0.7969, 0.7175], ["O", 0.6633, 0.5724, 0.2301], ["O", 0.7498, 0.4773, 0.5464], ["O", 0.2128, 0.276, 0.4997], ["O", 0.9668, 0.9233, 0.9533], ["La", 0.5491, 0.4858, 0.7455], ["O", 0.6718, 0.6214, 0.81], ["O", 0.6491, 0.1094, 0.3599], ["O", 0.5782, 0.2271, 0.5626], ["La", 0.88, 0.6715, 0.213], ["O", 0.8033, 0.7356, 0.0319], ["La", 0.9902, 0.7237, 0.501], ["O", 0.1594, 0.7376, 0.834], ["La", 0.3169, 0.7102, 0.9698], ["La", 0.1824, 0.6725, 0.2314], ["O", 0.8393, 0.4463, 0.2833], ["O", 0.1009, 0.0779, 0.3462], ["La", 0.519, 0.0208, 0.9032], ["O", 0.8867, 0.0311, 0.7086], ["O", 0.0691, 0.3981, 0.2293], ["O", 0.8623, 0.7999, 0.6883], ["O", 0.9431, 0.2905, 0.0002], ["La", 0.2197, 0.2326, 0.7243], ["La", 0.7237, 0.3101, 0.971], ["Si", 0.9551, 0.3609, 0.2909], ["O", 0.6537, 0.3403, 0.1976], ["O", 0.4031, 0.1653, 0.4021], ["La", 0.4428, 0.4966, 0.2283], ["O", 0.9119, 0.2459, 0.2263], ["O", 0.2918, 0.5085, 0.587], ["O", 0.3224, 0.7828, 0.3439], ["La", 0.5132, 0.1598, 0.212], ["La", 0.3734, 0.3734, 0.9584], ["La", 0.2585, 0.0365, 0.0253], ["La", 0.076, 0.4574, 0.0156], ["O", 0.8905, 0.0908, 0.0822], ["O", 0.9283, 0.938, 0.5116], ["La", 0.139, 0.4619, 0.4545], ["O", 0.856, 0.8821, 0.2093], ["O", 0.5827, 0.9876, 0.1204], ["O", 0.783, 0.483, 0.0716], ["O", 0.5729, 0.8521, 0.3808], ["O", 0.5636, 0.4335, 0.9497], ["La", 0.236, 0.9009, 0.7274], ["La", 0.7643, 0.9384, 0.0344], ["Si", 0.8538, 0.9269, 0.6258], ["O", 0.6205, 0.8395, 0.9052], ["O", 0.3522, 0.9083, 0.9002], ["O", 0.5504, 0.0113, 0.7138], ["O", 0.2651, 0.5322, 0.0685], ["O", 0.167, 0.0782, 0.8469], ["La", 0.7037, 0.3002, 0.4316], ["La", 0.6366, 0.6421, 0.996], ["La", 0.8894, 0.4173, 0.677], ["Si", 0.964, 0.2019, 0.1077], ["O", 0.9749, 0.3327, 0.4223], ["O", 0.405, 0.1647, 0.9866], ["O", 0.4646, 0.6867, 0.1142], ["O", 0.0304, 0.6489, 0.0847], ["O", 0.7223, 0.9479, 0.5815], ["O", 0.8108, 0.7281, 0.3998], ["O", 0.0784, 0.8274, 0.3299], ["O", 0.5355, 0.4459, 0.4098], ["O", 0.8233, 0.231, 0.5687], ["La", 0.0065, 0.1481, 0.5292], ["La", 0.41, 0.3353, 0.5252], ["La", 0.0379, 0.9501, 0.185], ["La", 0.7515, 0.9307, 0.3678], ["O", 0.3842, 0.5777, 0.8366], ["O", 0.341, 0.0465, 0.2145], ["O", 0.0259, 0.255, 0.7045], ["O", 0.5433, 0.6556, 0.6045], ["O", 0.0971, 0.1592, 0.1113], ["O", 0.2204, 0.8468, 0.1097], ["La", 0.4516, 0.8574, 0.2199], ["La", 0.3625, 0.6854, 0.5149], ["O", 0.3737, 0.892, 0.5737], ["La", 0.2131, 0.9321, 0.4365], ["O", 0.1651, 0.0434, 0.6061], ["La", 0.6581, 0.6142, 0.4455], ["La", 0.5128, 0.0259, 0.5127], ["O", 0.4057, 0.3205, 0.7334], ["O", 0.3819, 0.3179, 0.181], ["O", 0.1978, 0.3784, 0.8683], ["O", 0.7312, 0.3431, 0.7842]]}, "run_times": ["r²SCAN and HSE06 on the channel's crystal in our DFT code (8 atoms): 120 s on 16 vCPUs (Intel Xeon).", "melt, quench and vibrations of the glass with PET-MAD, 6 runs (97 atoms): 786 to 857 s each on 4 vCPUs (Intel Xeon).", "r²SCAN relaxation of the glass in our DFT code, 6 runs (97 atoms): 129 to 767 s each on 16 vCPUs (AMD EPYC, Intel Xeon).", "levels of the glass in our DFT code, once with HSE06 and twice with dielectric-dependent PBE0, 6 runs (97 atoms): 252 to 488 s each on 16 vCPUs (AMD EPYC, Intel Xeon).", "melt and quench of the insulator on the channel with PET-MAD, 10 runs (206 atoms): 601 to 1,225 s each on 16 vCPUs (AMD EPYC, Intel Xeon).", "r²SCAN relaxation of the stack in our DFT code, 10 runs (206 atoms): 216 to 392 s each on 16 vCPUs (AMD EPYC, Intel Xeon)."]}